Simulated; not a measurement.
{"formula": "RbLiNp2Te4", "space_group": "Cmcm", "property": "magnetic ground state among collinear orders", "method": {"name": "r²SCAN+rVV10", "program": "dft", "known_error": "On compounds of Ce, Yb and the actinides in our tests, it told rightly whether a magnet has a net moment or is an antiferromagnet in 29 of 41, and gave moments to 30 of 43 that have no magnetic order."}, "notes": ["The moments are spins alone, and a site's is that within a sphere whose radius is about 0.4 of its atom's shortest bond.", "A label such as Te2 counts that element's sites, in the structure's order.", "The values with spin–orbit coupling rest on a further run, with no atom moved and the spins started along c. All the others leave it out. A small change in an actinide's spin doesn't show that the coupling matters little.", "A partly filled 5f shell has several states in r²SCAN, and a calculation can end in one that is up to 0.1 eV per atom above the lowest, with another gap and another ranking of the magnetic orders.", "The moments on neptunium are the spins alone, without the orbital moment, which opposes the spin and is usually as large or larger. The real moments on neptunium, and their order, may be quite different, or they may vanish.", "The ground state's band edges weren't searched for again with spin–orbit coupling, so its gap with that may be too wide. The ground state's two gaps alone don't show whether spin–orbit coupling has inverted the bands.", "With moments on an open 5f shell, the gap in r²SCAN+rVV10 was typically one to two thirds of HSE06's in our tests, both without spin–orbit coupling, which may narrow them.", "With spin–orbit coupling a gap in r²SCAN+rVV10 is usually too narrow, unless the bands are inverted, so it needn't be nearer the real one than the gap without."], "caution": "Some of these results are doubtful; see the notes after them.", "structure": {"cell": {"a": 4.581, "b": 15.226, "c": 15.872}, "sites": [["Rb", "4c", 0, 0.1116, 0.25], ["Li", "4c", 0, 0.8371, 0.25], ["Np", "8f", 0, 0.3666, 0.062], ["Te", "4a", 0, 0, 0], ["Te", "4c", 0, 0.432, 0.25], ["Te", "8f", 0, 0.2659, 0.6108]], "relaxed_in": "r²SCAN+rVV10", "starting_structure": "a calculated one from the Alexandria database"}, "values": {"magnetic_order": "antiferromagnetic", "kind_of_order_is_decided_in_this_method": false, "net_moment_μB_per_formula_unit": 0.0, "site_moments_μB": {"Np": [3.85, -3.85], "Te2": [0.03, -0.03], "Te3": [0.04, -0.04]}, "with_spin_orbit": {"sizes_of_spin_moments_μB": {"Np": 3.7}}, "without_it_on_the_same_k_points": {"sizes_of_spin_moments_μB": {"Np": 3.85}}, "list_of_orders": [{"order": "spins opposed in none of the Np–Np pairs at 4.51 Å, none at 4.57 Å, none at 4.68 Å, all at 5.94 Å and none at 6.42 Å", "energy_meV_per_magnetic_atom": -0.8}, {"order": "parallel spins", "energy_meV_per_magnetic_atom": 0}, {"order": "the ground state's order (spins opposed in all of the Np–Np pairs at 4.51 Å, none at 4.57 Å, none at 4.68 Å, none at 5.94 Å and all at 6.42 Å)", "energy_meV_per_magnetic_atom": 0.1}, {"order": "spins opposed in all of the Np–Np pairs at 4.51 Å, none at 4.57 Å, none at 4.68 Å, all at 5.94 Å and all at 6.42 Å", "energy_meV_per_magnetic_atom": 0.9}]}, "ground_state": {"method": "r²SCAN+rVV10", "program": "dft", "energy_above_hull_meV_per_atom": 1}, "notes_on_the_results": {"notes": ["The lowest orders lie so close that the rougher and the final runs rank them differently, so the kind of order isn't decided.", "By their coarse meshes of k-points, the list's energies can be several meV off.", "Spins are opposed in all of the Np–Np pairs at 4.51 Å and in none at 4.58 Å. The spins form (010) layers 3.5 to 4.1 Å apart, two up and two down. The pairs that Te bridges at over 140° are Np–Te–Np at 5.97 Å (143°), all parallel; and Np–Te–Np at 6.43 Å (180°), all opposed.", "This is the lowest state found from 15 collinear starts. The list's distances and energies, per Np, are from rougher runs with fewer k-points, on the structure relaxed from parallel spins. With the two compared states relaxed and with the full k-points, this state lies 2.0 meV per Np below parallel spins. The order that is lowest in the list ends 1.9 meV per Np above this one. The list leaves out further states, from +2.1 up."]}}